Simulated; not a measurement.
{"material": "amorphous Ba₀.₉Ti₀.₁O₁.₁ on GaN", "family": "amorphous insulators on GaN and silicon carbide", "design": {"channel": "GaN", "host": "Ba", "guest": "Ti", "share": 0.1, "nitrogen": 0}, "what": "one periodic stack of amorphous Ba₀.₉Ti₀.₁O₁.₁ and GaN(0001), with two interfaces", "formula": "Ba41Ga120Ti5H18N120O60", "method": "Quenched from the melt with the learned potential PET-MAD, and partly relaxed in r²SCAN with the channel's inner planes held. The barriers use this stack's line-up, HSE06 edges for the channel, and dielectric-dependent PBE0 edges for the vibrating glass. The channel is two mirrored halves, whose backs are capped with hydrogen and face each other across a gap.", "check_against_measurements": {"summary": "Barriers for holes were compared with 18 photoemission values from three groups, mostly of simple oxides on GaN. A change of insulator within one group's values was 0.63 eV off, against 1.03 eV for predicting no change, but among the metal oxides alone it was hardly better than predicting no change. Barriers for electrons failed the same check (1.6 eV off, no better than no change), and oxynitrides, the interface's own dipole and the other properties are unchecked.", "properties": {"barrier for holes": {"bar": "missed, with an error in a change of 0.63 eV, where 0.5 was allowed and predicting no change gives 1.03", "least_change_taken_as_resolved": "0.65 eV"}}, "failed": {"barrier for electrons": "an error in a change of 1.63 eV, against a bar of 0.50 and 1.60 for predicting no change"}}, "known_limit": "Against 12 measured cases on GaN and SiC, ten of this method's conduction edges were within about 0.8 eV, as often high as low. MgO's was about 3 eV too low, and that of an oxide of Al and Ti 1.5 eV too high. So a change in the barrier for electrons between insulators was no better than predicting none.", "caveats": ["By our own rule, a cell is partly crystallised if its cations' strongest Bragg peak is over half a perfect crystal's. Glassy ones have 0.15 to 0.4 of it, and some lie between.", "The hybrid's gaps of these glasses can miss those of real films by about 2 eV either way. Silica's is 9.9 eV against a measured 8.9 (Afanas'ev and Stesmans, 2000), and MgO's barriers on GaN are 2.3 eV for holes and 0.1 for electrons, against a measured 1.2 and 2.8 (Supardan and colleagues, 2019)."], "quench_ps": 13.8, "partly_crystallised": false, "strongest_bragg_peak_of_the_cations": 0.297, "barriers_ev": {"electrons": 0.971, "holes": 0.04}, "r2scan_gap_at_one_k_point_ev": 1.385, "largest_force_left_ev_angstrom": 0.562, "structure_from_learned_potential": {"lattice_angstrom": [[9.567, 5.524, 0.0], [-9.567, 5.524, 0.0], [0.0, 0.0, 54.462]], "sites_fractional": [["Ga", 0.9972, 0.4969, 0.5171], ["Ga", 0.1755, 0.8381, 0.5166], ["Ga", 0.9866, 0.9873, 0.5153], ["Ga", 0.1727, 0.3407, 0.5183], ["Ga", 0.3354, 0.6683, 0.5068], ["Ga", 0.328, 0.1667, 0.5178], ["Ga", 0.5078, 0.5219, 0.5151], ["Ga", 0.655, 0.8133, 0.5137], ["Ga", 0.5069, 0.0037, 0.5179], ["Ga", 0.66, 0.3442, 0.5178], ["Ga", 0.8417, 0.669, 0.5063], ["Ga", 0.8359, 0.1632, 0.5173], ["N", 0.1651, 0.6652, 0.5037], ["N", 0.3402, 0.0056, 0.5046], ["N", 0.158, 0.1634, 0.5056], ["N", 0.335, 0.5011, 0.5021], ["N", 0.5016, 0.8369, 0.5024], ["N", 0.4926, 0.3409, 0.505], ["N", 0.6757, 0.6658, 0.4998], ["N", 0.8206, 0.9904, 0.5036], ["N", 0.6702, 0.1761, 0.506], ["N", 0.8338, 0.4973, 0.5032], ["N", 0.0103, 0.8349, 0.502], ["N", 0.0027, 0.3336, 0.5049], ["Ga", 0.1635, 0.6664, 0.4671], ["Ga", 0.3352, 0.0017, 0.4685], ["Ga", 0.1661, 0.1668, 0.4689], ["Ga", 0.3327, 0.4968, 0.4664], ["Ga", 0.5025, 0.837, 0.4664], ["Ga", 0.4988, 0.3336, 0.4686], ["Ga", 0.6658, 0.6663, 0.465], ["Ga", 0.8321, 0.9998, 0.4678], ["Ga", 0.6676, 0.1682, 0.4691], ["Ga", 0.8328, 0.496, 0.4668], ["Ga", 0.0039, 0.8366, 0.4662], ["Ga", 0.0007, 0.3328, 0.4687], ["N", 0.0, 0.5, 0.4557], ["N", 0.1667, 0.8333, 0.4557], ["N", 0.0, 0.0, 0.4557], ["N", 0.1667, 0.3333, 0.4557], ["N", 0.3333, 0.6667, 0.4557], ["N", 0.3333, 0.1667, 0.4557], ["N", 0.5, 0.5, 0.4557], ["N", 0.6667, 0.8333, 0.4557], ["N", 0.5, 0.0, 0.4557], ["N", 0.6667, 0.3333, 0.4557], ["N", 0.8333, 0.6667, 0.4557], ["N", 0.8333, 0.1667, 0.4557], ["Ga", 0.0, 0.5, 0.4198], ["Ga", 0.1667, 0.8333, 0.4198], ["Ga", 0.0, 0.0, 0.4198], ["Ga", 0.1667, 0.3333, 0.4198], ["Ga", 0.3333, 0.6667, 0.4198], ["Ga", 0.3333, 0.1667, 0.4198], ["Ga", 0.5, 0.5, 0.4198], ["Ga", 0.6667, 0.8333, 0.4198], ["Ga", 0.5, 0.0, 0.4198], ["Ga", 0.6667, 0.3333, 0.4198], ["Ga", 0.8333, 0.6667, 0.4198], ["Ga", 0.8333, 0.1667, 0.4198], ["N", 0.1667, 0.6667, 0.408], ["N", 0.3333, 1.0, 0.408], ["N", 0.1667, 0.1667, 0.408], ["N", 0.3333, 0.5, 0.408], ["N", 0.5, 0.8333, 0.408], ["N", 0.5, 0.3333, 0.408], ["N", 0.6667, 0.6667, 0.408], ["N", 0.8333, 1.0, 0.408], ["N", 0.6667, 0.1667, 0.408], ["N", 0.8333, 0.5, 0.408], ["N", 0.0, 0.8333, 0.408], ["N", 1.0, 0.3333, 0.408], ["Ga", 0.1667, 0.6667, 0.3721], ["Ga", 0.3333, 1.0, 0.3721], ["Ga", 0.1667, 0.1667, 0.3721], ["Ga", 0.3333, 0.5, 0.3721], ["Ga", 0.5, 0.8333, 0.3721], ["Ga", 0.5, 0.3333, 0.3721], ["Ga", 0.6667, 0.6667, 0.3721], ["Ga", 0.8333, 1.0, 0.3721], ["Ga", 0.6667, 0.1667, 0.3721], ["Ga", 0.8333, 0.5, 0.3721], ["Ga", 0.0, 0.8333, 0.3721], ["Ga", 1.0, 0.3333, 0.3721], ["N", 0.0, 0.5, 0.3604], ["N", 0.1667, 0.8333, 0.3604], ["N", 0.0, 0.0, 0.3604], ["N", 0.1667, 0.3333, 0.3604], ["N", 0.3333, 0.6667, 0.3604], ["N", 0.3333, 0.1667, 0.3604], ["N", 0.5, 0.5, 0.3604], ["N", 0.6667, 0.8333, 0.3604], ["N", 0.5, 0.0, 0.3604], ["N", 0.6667, 0.3333, 0.3604], ["N", 0.8333, 0.6667, 0.3604], ["N", 0.8333, 0.1667, 0.3604], ["Ga", 0.0, 0.5, 0.3244], ["Ga", 0.1667, 0.8333, 0.3244], ["Ga", 0.0, 0.0, 0.3244], ["Ga", 0.1667, 0.3333, 0.3244], ["Ga", 0.3333, 0.6667, 0.3244], ["Ga", 0.3333, 0.1667, 0.3244], ["Ga", 0.5, 0.5, 0.3244], ["Ga", 0.6667, 0.8333, 0.3244], ["Ga", 0.5, 0.0, 0.3244], ["Ga", 0.6667, 0.3333, 0.3244], ["Ga", 0.8333, 0.6667, 0.3244], ["Ga", 0.8333, 0.1667, 0.3244], ["N", 0.1667, 0.6667, 0.3127], ["N", 0.3333, 1.0, 0.3127], ["N", 0.1667, 0.1667, 0.3127], ["N", 0.3333, 0.5, 0.3127], ["N", 0.5, 0.8333, 0.3127], ["N", 0.5, 0.3333, 0.3127], ["N", 0.6667, 0.6667, 0.3127], ["N", 0.8333, 1.0, 0.3127], ["N", 0.6667, 0.1667, 0.3127], ["N", 0.8333, 0.5, 0.3127], ["N", 0.0, 0.8333, 0.3127], ["N", 1.0, 0.3333, 0.3127], ["H", 0.3333, 1.0, 0.2939], ["H", 0.1667, 0.1667, 0.2939], ["H", 0.3333, 0.5, 0.2939], ["H", 0.5, 0.8333, 0.2939], ["H", 0.6667, 0.6667, 0.2939], ["H", 0.6667, 0.1667, 0.2939], ["H", 0.8333, 0.5, 0.2939], ["H", 0.0, 0.8333, 0.2939], ["H", 1.0, 0.3333, 0.2939], ["Ga", 0.9903, 0.483, 0.0003], ["Ga", 0.1684, 0.8294, 0.9982], ["Ga", 0.0025, 0.023, 0.0017], ["Ga", 0.1541, 0.3115, 0.0024], ["Ga", 0.331, 0.6549, 0.9963], ["Ga", 0.3322, 0.1623, 0.0016], ["Ga", 0.4992, 0.4972, 0.0078], ["Ga", 0.6697, 0.8448, 0.9978], ["Ga", 0.5015, 0.0008, 0.0001], ["Ga", 0.6722, 0.3376, 0.997], ["Ga", 0.8368, 0.6722, 0.9975], ["Ga", 0.8466, 0.1917, 0.001], ["N", 0.1629, 0.6567, 0.0096], ["N", 0.3332, 0.9956, 0.012], ["N", 0.1752, 0.1641, 0.0153], ["N", 0.3261, 0.4884, 0.0112], ["N", 0.4953, 0.8284, 0.01], ["N", 0.5035, 0.3313, 0.012], ["N", 0.6663, 0.6709, 0.0104], ["N", 0.83, 0.0098, 0.0118], ["N", 0.668, 0.1711, 0.0112], ["N", 0.8328, 0.5043, 0.0108], ["N", 0.0013, 0.8439, 0.0094], ["N", 0.0106, 0.3375, 0.0156], ["Ga", 0.1662, 0.665, 0.0464], ["Ga", 0.3329, 0.9985, 0.0476], ["Ga", 0.1678, 0.1663, 0.0497], ["Ga", 0.3298, 0.4992, 0.0481], ["Ga", 0.4991, 0.8324, 0.0466], ["Ga", 0.5009, 0.3305, 0.0484], ["Ga", 0.67, 0.6704, 0.0477], ["Ga", 0.8324, 0.0013, 0.0477], ["Ga", 0.6668, 0.1673, 0.0473], ["Ga", 0.8328, 0.5003, 0.047], ["Ga", 0.0011, 0.8351, 0.0465], ["Ga", 0.0006, 0.3338, 0.0498], ["N", 0.0, 0.5, 0.0594], ["N", 0.1667, 0.8333, 0.0594], ["N", 0.0, 0.0, 0.0594], ["N", 0.1667, 0.3333, 0.0594], ["N", 0.3333, 0.6667, 0.0594], ["N", 0.3333, 0.1667, 0.0594], ["N", 0.5, 0.5, 0.0594], ["N", 0.6667, 0.8333, 0.0594], ["N", 0.5, 0.0, 0.0594], ["N", 0.6667, 0.3333, 0.0594], ["N", 0.8333, 0.6667, 0.0594], ["N", 0.8333, 0.1667, 0.0594], ["Ga", 0.0, 0.5, 0.0954], ["Ga", 0.1667, 0.8333, 0.0954], ["Ga", 0.0, 0.0, 0.0954], ["Ga", 0.1667, 0.3333, 0.0954], ["Ga", 0.3333, 0.6667, 0.0954], ["Ga", 0.3333, 0.1667, 0.0954], ["Ga", 0.5, 0.5, 0.0954], ["Ga", 0.6667, 0.8333, 0.0954], ["Ga", 0.5, 0.0, 0.0954], ["Ga", 0.6667, 0.3333, 0.0954], ["Ga", 0.8333, 0.6667, 0.0954], ["Ga", 0.8333, 0.1667, 0.0954], ["N", 0.1667, 0.6667, 0.1071], ["N", 0.3333, 1.0, 0.1071], ["N", 0.1667, 0.1667, 0.1071], ["N", 0.3333, 0.5, 0.1071], ["N", 0.5, 0.8333, 0.1071], ["N", 0.5, 0.3333, 0.1071], ["N", 0.6667, 0.6667, 0.1071], ["N", 0.8333, 1.0, 0.1071], ["N", 0.6667, 0.1667, 0.1071], ["N", 0.8333, 0.5, 0.1071], ["N", 0.0, 0.8333, 0.1071], ["N", 1.0, 0.3333, 0.1071], ["Ga", 0.1667, 0.6667, 0.1431], ["Ga", 0.3333, 1.0, 0.1431], ["Ga", 0.1667, 0.1667, 0.1431], ["Ga", 0.3333, 0.5, 0.1431], ["Ga", 0.5, 0.8333, 0.1431], ["Ga", 0.5, 0.3333, 0.1431], ["Ga", 0.6667, 0.6667, 0.1431], ["Ga", 0.8333, 1.0, 0.1431], ["Ga", 0.6667, 0.1667, 0.1431], ["Ga", 0.8333, 0.5, 0.1431], ["Ga", 0.0, 0.8333, 0.1431], ["Ga", 1.0, 0.3333, 0.1431], ["N", 0.0, 0.5, 0.1548], ["N", 0.1667, 0.8333, 0.1548], ["N", 0.0, 0.0, 0.1548], ["N", 0.1667, 0.3333, 0.1548], ["N", 0.3333, 0.6667, 0.1548], ["N", 0.3333, 0.1667, 0.1548], ["N", 0.5, 0.5, 0.1548], ["N", 0.6667, 0.8333, 0.1548], ["N", 0.5, 0.0, 0.1548], ["N", 0.6667, 0.3333, 0.1548], ["N", 0.8333, 0.6667, 0.1548], ["N", 0.8333, 0.1667, 0.1548], ["Ga", 0.0, 0.5, 0.1908], ["Ga", 0.1667, 0.8333, 0.1908], ["Ga", 0.0, 0.0, 0.1908], ["Ga", 0.1667, 0.3333, 0.1908], ["Ga", 0.3333, 0.6667, 0.1908], ["Ga", 0.3333, 0.1667, 0.1908], ["Ga", 0.5, 0.5, 0.1908], ["Ga", 0.6667, 0.8333, 0.1908], ["Ga", 0.5, 0.0, 0.1908], ["Ga", 0.6667, 0.3333, 0.1908], ["Ga", 0.8333, 0.6667, 0.1908], ["Ga", 0.8333, 0.1667, 0.1908], ["N", 0.1667, 0.6667, 0.2025], ["N", 0.3333, 1.0, 0.2025], ["N", 0.1667, 0.1667, 0.2025], ["N", 0.3333, 0.5, 0.2025], ["N", 0.5, 0.8333, 0.2025], ["N", 0.5, 0.3333, 0.2025], ["N", 0.6667, 0.6667, 0.2025], ["N", 0.8333, 1.0, 0.2025], ["N", 0.6667, 0.1667, 0.2025], ["N", 0.8333, 0.5, 0.2025], ["N", 0.0, 0.8333, 0.2025], ["N", 1.0, 0.3333, 0.2025], ["H", 0.3333, 1.0, 0.2212], ["H", 0.1667, 0.1667, 0.2212], ["H", 0.3333, 0.5, 0.2212], ["H", 0.5, 0.8333, 0.2212], ["H", 0.6667, 0.6667, 0.2212], ["H", 0.6667, 0.1667, 0.2212], ["H", 0.8333, 0.5, 0.2212], ["H", 0.0, 0.8333, 0.2212], ["H", 1.0, 0.3333, 0.2212], ["O", 0.9296, 0.9136, 0.5459], ["O", 0.5683, 0.1637, 0.8615], ["O", 0.86, 0.3583, 0.8603], ["Ba", 0.0755, 0.136, 0.5718], ["Ti", 0.0186, 0.8694, 0.8306], ["O", 0.3331, 0.8467, 0.8879], ["Ba", 0.0368, 0.9153, 0.946], ["O", 0.0668, 0.4316, 0.9129], ["O", 0.093, 0.0107, 0.8537], ["Ba", 0.8379, 0.9153, 0.7831], ["Ba", 0.0087, 0.249, 0.8815], ["Ba", 0.1109, 0.9228, 0.6261], ["O", 0.4051, 0.5232, 0.7169], ["O", 0.3199, 0.1655, 0.9676], ["Ba", 0.4955, 0.359, 0.7354], ["O", 0.6275, 0.9578, 0.6165], ["O", 0.0864, 0.5449, 0.7568], ["O", 0.8287, 0.7837, 0.8322], ["O", 0.9897, 0.5104, 0.5506], ["Ba", 0.4014, 0.8035, 0.6503], ["Ti", 0.6926, 0.1394, 0.6266], ["O", 0.5261, 0.9793, 0.5506], ["O", 0.255, 0.5282, 0.6562], ["Ti", 0.7103, 0.2781, 0.8808], ["O", 0.0407, 0.1717, 0.9763], ["Ba", 0.1012, 0.6416, 0.8809], ["Ba", 0.8013, 0.0657, 0.6894], ["O", 0.6835, 0.422, 0.8946], ["Ba", 0.7283, 0.1733, 0.818], ["O", 0.2489, 0.2804, 0.7593], ["O", 0.1791, 0.8236, 0.5497], ["O", 0.0661, 0.9341, 0.8], ["O", 0.006, 0.2882, 0.7092], ["O", 0.6532, 0.3932, 0.5501], ["Ba", 0.1067, 0.2694, 0.6397], ["O", 0.8325, 0.4374, 0.8002], ["Ba", 0.1011, 0.581, 0.8043], ["Ba", 0.3449, 0.8194, 0.9364], ["Ba", 0.1227, 0.156, 0.7207], ["Ba", 0.424, 0.1635, 0.6539], ["O", 0.8902, 0.3401, 0.975], ["O", 0.7477, 0.1643, 0.8993], ["O", 0.5876, 0.1967, 0.6102], ["O", 0.2615, 0.2132, 0.6121], ["O", 0.7253, 0.3316, 0.7398], ["O", 0.6283, 0.6677, 0.9012], ["Ba", 0.0039, 0.5491, 0.6375], ["Ba", 0.5965, 0.6291, 0.9476], ["O", 0.1663, 0.7401, 0.6034], ["O", 0.5082, 0.0334, 0.9663], ["Ba", 0.3715, 0.0077, 0.5791], ["O", 0.5315, 0.4924, 0.8567], ["O", 0.3897, 0.3839, 0.9057], ["O", 0.4288, 0.108, 0.9232], ["Ba", 0.4738, 0.5264, 0.6747], ["Ba", 0.7683, 0.5214, 0.8363], ["Ba", 0.2088, 0.3644, 0.9387], ["Ba", 0.7038, 0.9059, 0.5713], ["O", 0.9697, 0.0663, 0.9136], ["O", 0.6553, 0.1437, 0.6591], ["O", 0.3479, 0.6151, 0.9639], ["Ba", 0.5312, 0.6645, 0.8199], ["O", 0.8591, 0.149, 0.5504], ["Ba", 0.7518, 0.3857, 0.695], ["Ba", 0.8811, 0.8446, 0.8854], ["Ba", 0.8594, 0.5678, 0.7582], ["O", 0.3173, 0.162, 0.5515], ["O", 0.4711, 0.3029, 0.6909], ["O", 0.6279, 0.3364, 0.9632], ["O", 0.1764, 0.8193, 0.9652], ["Ti", 0.5497, 0.4881, 0.8889], ["Ba", 0.9926, 0.7842, 0.6871], ["O", 0.2259, 0.3894, 0.5506], ["O", 0.9927, 0.5658, 0.6822], ["O", 0.2571, 0.9124, 0.663], ["Ba", 0.1684, 0.5376, 0.7043], ["O", 0.9077, 0.9048, 0.5979], ["Ba", 0.1753, 0.2288, 0.8038], ["Ba", 0.5654, 0.9143, 0.8735], ["O", 0.2701, 0.497, 0.8088], ["O", 0.5564, 0.6708, 0.5404], ["Ba", 0.2275, 0.6315, 0.5676], ["O", 0.5946, 0.9101, 0.8301], ["Ba", 0.7715, 0.8394, 0.6385], ["Ba", 0.8755, 0.5029, 0.9363], ["Ti", 0.4718, 0.1676, 0.9532], ["O", 0.6069, 0.672, 0.7729], ["Ba", 0.4422, 0.3838, 0.5737], ["O", 0.8319, 0.6703, 0.9641], ["O", 0.0408, 0.7193, 0.8395], ["O", 0.0018, 0.7478, 0.9102], ["O", 0.7646, 0.6077, 0.7155], ["Ba", 0.7896, 0.3, 0.5725], ["Ba", 0.9087, 0.273, 0.7543], ["Ba", 0.6583, 0.7503, 0.7254], ["O", 0.8785, 0.9957, 0.7357], ["Ba", 0.8089, 0.1069, 0.9425], ["O", 0.9762, 0.0354, 0.6638], ["Ba", 0.942, 0.7259, 0.5695], ["Ba", 0.3214, 0.0745, 0.8806], ["O", 0.604, 0.8009, 0.6773], ["Ba", 0.3299, 0.54, 0.7615], ["O", 0.8788, 0.2621, 0.6192], ["O", 0.9234, 0.1652, 0.7978], ["O", 0.8999, 0.7054, 0.6451], ["O", 0.6954, 0.8683, 0.9646]]}, "structure_after_r2scan": {"lattice_angstrom": [[9.567, 5.524, 0.0], [-9.567, 5.524, 0.0], [0.0, 0.0, 54.462]], "sites_fractional": [["Ga", 0.9959, 0.4994, 0.5171], ["Ga", 0.1747, 0.8375, 0.5165], ["Ga", 0.9814, 0.9801, 0.5137], ["Ga", 0.1699, 0.339, 0.5184], ["Ga", 0.3416, 0.6696, 0.509], ["Ga", 0.3285, 0.1655, 0.5178], ["Ga", 0.5041, 0.5206, 0.5152], ["Ga", 0.6563, 0.8158, 0.5138], ["Ga", 0.5085, 0.0083, 0.5176], ["Ga", 0.6639, 0.3545, 0.5179], ["Ga", 0.844, 0.6902, 0.5122], ["Ga", 0.8374, 0.1631, 0.5168], ["N", 0.1693, 0.6655, 0.5044], ["N", 0.3405, 0.0054, 0.5045], ["N", 0.1553, 0.1607, 0.5061], ["N", 0.3318, 0.4987, 0.5021], ["N", 0.5033, 0.8408, 0.5024], ["N", 0.4917, 0.3406, 0.5051], ["N", 0.6721, 0.6656, 0.5003], ["N", 0.8211, 0.9924, 0.5027], ["N", 0.6736, 0.1821, 0.5061], ["N", 0.8367, 0.5133, 0.5045], ["N", 0.0168, 0.8388, 0.5006], ["N", 0.0017, 0.3352, 0.5047], ["Ga", 0.1648, 0.6666, 0.4678], ["Ga", 0.3346, 0.001, 0.4686], ["Ga", 0.1654, 0.1661, 0.4691], ["Ga", 0.3325, 0.4975, 0.4667], ["Ga", 0.5021, 0.8368, 0.4667], ["Ga", 0.4986, 0.334, 0.4687], ["Ga", 0.667, 0.6661, 0.4658], ["Ga", 0.8316, 0.9998, 0.4674], ["Ga", 0.6681, 0.1696, 0.4693], ["Ga", 0.8334, 0.5009, 0.4683], ["Ga", 0.0026, 0.8341, 0.4661], ["Ga", 0.0008, 0.3334, 0.4687], ["N", 0.0, 0.5, 0.4557], ["N", 0.1667, 0.8333, 0.4557], ["N", 0.0, 0.0, 0.4557], ["N", 0.1667, 0.3333, 0.4557], ["N", 0.3333, 0.6667, 0.4557], ["N", 0.3333, 0.1667, 0.4557], ["N", 0.5, 0.5, 0.4557], ["N", 0.6667, 0.8333, 0.4557], ["N", 0.5, 0.0, 0.4557], ["N", 0.6667, 0.3333, 0.4557], ["N", 0.8333, 0.6667, 0.4557], ["N", 0.8333, 0.1667, 0.4557], ["Ga", 0.0, 0.5, 0.4198], ["Ga", 0.1667, 0.8333, 0.4198], ["Ga", 0.0, 0.0, 0.4198], ["Ga", 0.1667, 0.3333, 0.4198], ["Ga", 0.3333, 0.6667, 0.4198], ["Ga", 0.3333, 0.1667, 0.4198], ["Ga", 0.5, 0.5, 0.4198], ["Ga", 0.6667, 0.8333, 0.4198], ["Ga", 0.5, 0.0, 0.4198], ["Ga", 0.6667, 0.3333, 0.4198], ["Ga", 0.8333, 0.6667, 0.4198], ["Ga", 0.8333, 0.1667, 0.4198], ["N", 0.1667, 0.6667, 0.408], ["N", 0.3333, 1.0, 0.408], ["N", 0.1667, 0.1667, 0.408], ["N", 0.3333, 0.5, 0.408], ["N", 0.5, 0.8333, 0.408], ["N", 0.5, 0.3333, 0.408], ["N", 0.6667, 0.6667, 0.408], ["N", 0.8333, 1.0, 0.408], ["N", 0.6667, 0.1667, 0.408], ["N", 0.8333, 0.5, 0.408], ["N", 0.0, 0.8333, 0.408], ["N", 1.0, 0.3333, 0.408], ["Ga", 0.1667, 0.6667, 0.3721], ["Ga", 0.3333, 1.0, 0.3721], ["Ga", 0.1667, 0.1667, 0.3721], ["Ga", 0.3333, 0.5, 0.3721], ["Ga", 0.5, 0.8333, 0.3721], ["Ga", 0.5, 0.3333, 0.3721], ["Ga", 0.6667, 0.6667, 0.3721], ["Ga", 0.8333, 1.0, 0.3721], ["Ga", 0.6667, 0.1667, 0.3721], ["Ga", 0.8333, 0.5, 0.3721], ["Ga", 0.0, 0.8333, 0.3721], ["Ga", 1.0, 0.3333, 0.3721], ["N", 0.0, 0.5, 0.3604], ["N", 0.1667, 0.8333, 0.3604], ["N", 0.0, 0.0, 0.3604], ["N", 0.1667, 0.3333, 0.3604], ["N", 0.3333, 0.6667, 0.3604], ["N", 0.3333, 0.1667, 0.3604], ["N", 0.5, 0.5, 0.3604], ["N", 0.6667, 0.8333, 0.3604], ["N", 0.5, 0.0, 0.3604], ["N", 0.6667, 0.3333, 0.3604], ["N", 0.8333, 0.6667, 0.3604], ["N", 0.8333, 0.1667, 0.3604], ["Ga", 0.0, 0.5, 0.3244], ["Ga", 0.1667, 0.8333, 0.3244], ["Ga", 0.0, 0.0, 0.3244], ["Ga", 0.1667, 0.3333, 0.3244], ["Ga", 0.3333, 0.6667, 0.3244], ["Ga", 0.3333, 0.1667, 0.3244], ["Ga", 0.5, 0.5, 0.3244], ["Ga", 0.6667, 0.8333, 0.3244], ["Ga", 0.5, 0.0, 0.3244], ["Ga", 0.6667, 0.3333, 0.3244], ["Ga", 0.8333, 0.6667, 0.3244], ["Ga", 0.8333, 0.1667, 0.3244], ["N", 0.1667, 0.6667, 0.3127], ["N", 0.3333, 1.0, 0.3127], ["N", 0.1667, 0.1667, 0.3127], ["N", 0.3333, 0.5, 0.3127], ["N", 0.5, 0.8333, 0.3127], ["N", 0.5, 0.3333, 0.3127], ["N", 0.6667, 0.6667, 0.3127], ["N", 0.8333, 1.0, 0.3127], ["N", 0.6667, 0.1667, 0.3127], ["N", 0.8333, 0.5, 0.3127], ["N", 0.0, 0.8333, 0.3127], ["N", 1.0, 0.3333, 0.3127], ["H", 0.3333, 1.0, 0.2939], ["H", 0.1667, 0.1667, 0.2939], ["H", 0.3333, 0.5, 0.2939], ["H", 0.5, 0.8333, 0.2939], ["H", 0.6667, 0.6667, 0.2939], ["H", 0.6667, 0.1667, 0.2939], ["H", 0.8333, 0.5, 0.2939], ["H", 0.0, 0.8333, 0.2939], ["H", 1.0, 0.3333, 0.2939], ["Ga", 0.9916, 0.4841, 0.9999], ["Ga", 0.1676, 0.8286, 0.9979], ["Ga", 0.0025, 0.0228, 0.0017], ["Ga", 0.1543, 0.3125, 0.0023], ["Ga", 0.3309, 0.657, 0.9963], ["Ga", 0.3319, 0.1618, 0.0015], ["Ga", 0.4995, 0.4979, 0.0074], ["Ga", 0.67, 0.8464, 0.9975], ["Ga", 0.5012, 0.0013, 0.9996], ["Ga", 0.6715, 0.3372, 0.9967], ["Ga", 0.8373, 0.673, 0.997], ["Ga", 0.8491, 0.1914, 0.0002], ["N", 0.1632, 0.6575, 0.0099], ["N", 0.3331, 0.9955, 0.0119], ["N", 0.1755, 0.1649, 0.0152], ["N", 0.3266, 0.4896, 0.0112], ["N", 0.4958, 0.8298, 0.0101], ["N", 0.5031, 0.3314, 0.0119], ["N", 0.6667, 0.6717, 0.0103], ["N", 0.8307, 0.01, 0.012], ["N", 0.6698, 0.1715, 0.0107], ["N", 0.833, 0.5042, 0.0106], ["N", 0.0016, 0.8442, 0.0095], ["N", 0.0101, 0.3378, 0.0155], ["Ga", 0.1661, 0.6649, 0.0463], ["Ga", 0.3328, 0.9983, 0.0474], ["Ga", 0.1678, 0.1664, 0.0495], ["Ga", 0.3297, 0.4991, 0.0479], ["Ga", 0.4991, 0.8328, 0.0464], ["Ga", 0.5008, 0.3307, 0.0481], ["Ga", 0.67, 0.6706, 0.0474], ["Ga", 0.8324, 0.0015, 0.0476], ["Ga", 0.667, 0.1673, 0.0469], ["Ga", 0.8329, 0.5004, 0.0467], ["Ga", 0.0011, 0.8353, 0.0463], ["Ga", 0.0004, 0.3338, 0.0496], ["N", 0.0, 0.5, 0.0594], ["N", 0.1667, 0.8333, 0.0594], ["N", 0.0, 0.0, 0.0594], ["N", 0.1667, 0.3333, 0.0594], ["N", 0.3333, 0.6667, 0.0594], ["N", 0.3333, 0.1667, 0.0594], ["N", 0.5, 0.5, 0.0594], ["N", 0.6667, 0.8333, 0.0594], ["N", 0.5, 0.0, 0.0594], ["N", 0.6667, 0.3333, 0.0594], ["N", 0.8333, 0.6667, 0.0594], ["N", 0.8333, 0.1667, 0.0594], ["Ga", 0.0, 0.5, 0.0954], ["Ga", 0.1667, 0.8333, 0.0954], ["Ga", 0.0, 0.0, 0.0954], ["Ga", 0.1667, 0.3333, 0.0954], ["Ga", 0.3333, 0.6667, 0.0954], ["Ga", 0.3333, 0.1667, 0.0954], ["Ga", 0.5, 0.5, 0.0954], ["Ga", 0.6667, 0.8333, 0.0954], ["Ga", 0.5, 0.0, 0.0954], ["Ga", 0.6667, 0.3333, 0.0954], ["Ga", 0.8333, 0.6667, 0.0954], ["Ga", 0.8333, 0.1667, 0.0954], ["N", 0.1667, 0.6667, 0.1071], ["N", 0.3333, 1.0, 0.1071], ["N", 0.1667, 0.1667, 0.1071], ["N", 0.3333, 0.5, 0.1071], ["N", 0.5, 0.8333, 0.1071], ["N", 0.5, 0.3333, 0.1071], ["N", 0.6667, 0.6667, 0.1071], ["N", 0.8333, 1.0, 0.1071], ["N", 0.6667, 0.1667, 0.1071], ["N", 0.8333, 0.5, 0.1071], ["N", 0.0, 0.8333, 0.1071], ["N", 1.0, 0.3333, 0.1071], ["Ga", 0.1667, 0.6667, 0.1431], ["Ga", 0.3333, 1.0, 0.1431], ["Ga", 0.1667, 0.1667, 0.1431], ["Ga", 0.3333, 0.5, 0.1431], ["Ga", 0.5, 0.8333, 0.1431], ["Ga", 0.5, 0.3333, 0.1431], ["Ga", 0.6667, 0.6667, 0.1431], ["Ga", 0.8333, 1.0, 0.1431], ["Ga", 0.6667, 0.1667, 0.1431], ["Ga", 0.8333, 0.5, 0.1431], ["Ga", 0.0, 0.8333, 0.1431], ["Ga", 1.0, 0.3333, 0.1431], ["N", 0.0, 0.5, 0.1548], ["N", 0.1667, 0.8333, 0.1548], ["N", 0.0, 0.0, 0.1548], ["N", 0.1667, 0.3333, 0.1548], ["N", 0.3333, 0.6667, 0.1548], ["N", 0.3333, 0.1667, 0.1548], ["N", 0.5, 0.5, 0.1548], ["N", 0.6667, 0.8333, 0.1548], ["N", 0.5, 0.0, 0.1548], ["N", 0.6667, 0.3333, 0.1548], ["N", 0.8333, 0.6667, 0.1548], ["N", 0.8333, 0.1667, 0.1548], ["Ga", 0.0, 0.5, 0.1908], ["Ga", 0.1667, 0.8333, 0.1908], ["Ga", 0.0, 0.0, 0.1908], ["Ga", 0.1667, 0.3333, 0.1908], ["Ga", 0.3333, 0.6667, 0.1908], ["Ga", 0.3333, 0.1667, 0.1908], ["Ga", 0.5, 0.5, 0.1908], ["Ga", 0.6667, 0.8333, 0.1908], ["Ga", 0.5, 0.0, 0.1908], ["Ga", 0.6667, 0.3333, 0.1908], ["Ga", 0.8333, 0.6667, 0.1908], ["Ga", 0.8333, 0.1667, 0.1908], ["N", 0.1667, 0.6667, 0.2025], ["N", 0.3333, 1.0, 0.2025], ["N", 0.1667, 0.1667, 0.2025], ["N", 0.3333, 0.5, 0.2025], ["N", 0.5, 0.8333, 0.2025], ["N", 0.5, 0.3333, 0.2025], ["N", 0.6667, 0.6667, 0.2025], ["N", 0.8333, 1.0, 0.2025], ["N", 0.6667, 0.1667, 0.2025], ["N", 0.8333, 0.5, 0.2025], ["N", 0.0, 0.8333, 0.2025], ["N", 1.0, 0.3333, 0.2025], ["H", 0.3333, 1.0, 0.2212], ["H", 0.1667, 0.1667, 0.2212], ["H", 0.3333, 0.5, 0.2212], ["H", 0.5, 0.8333, 0.2212], ["H", 0.6667, 0.6667, 0.2212], ["H", 0.6667, 0.1667, 0.2212], ["H", 0.8333, 0.5, 0.2212], ["H", 0.0, 0.8333, 0.2212], ["H", 1.0, 0.3333, 0.2212], ["O", 0.8786, 0.8451, 0.5391], ["O", 0.5625, 0.1547, 0.861], ["O", 0.8506, 0.357, 0.8599], ["Ba", 0.071, 0.1164, 0.5702], ["Ti", 0.0, 0.8472, 0.8292], ["O", 0.3397, 0.8356, 0.8864], ["Ba", 0.0444, 0.9238, 0.9456], ["O", 0.063, 0.4416, 0.9115], ["O", 0.097, 0.9922, 0.8511], ["Ba", 0.7709, 0.8986, 0.7913], ["Ba", 0.0065, 0.2578, 0.88], ["Ba", 0.0879, 0.9019, 0.6243], ["O", 0.3773, 0.5143, 0.719], ["O", 0.3166, 0.1592, 0.9676], ["Ba", 0.4436, 0.3269, 0.7345], ["O", 0.5921, 0.9443, 0.6143], ["O", 0.0379, 0.5041, 0.7594], ["O", 0.8169, 0.7774, 0.8376], ["O", 0.9833, 0.4982, 0.5507], ["Ba", 0.3671, 0.7865, 0.6491], ["Ti", 0.6671, 0.1274, 0.6246], ["O", 0.528, 0.9901, 0.5504], ["O", 0.2144, 0.4998, 0.6561], ["Ti", 0.7043, 0.2704, 0.8805], ["O", 0.0372, 0.1715, 0.9766], ["Ba", 0.099, 0.6415, 0.8785], ["Ba", 0.7527, 0.0444, 0.6876], ["O", 0.6822, 0.4161, 0.8951], ["Ba", 0.6721, 0.1576, 0.8163], ["O", 0.2057, 0.2507, 0.7591], ["O", 0.1631, 0.8182, 0.5497], ["O", 0.0129, 0.9079, 0.7984], ["O", 0.9567, 0.2519, 0.7105], ["O", 0.6575, 0.4051, 0.5501], ["Ba", 0.0765, 0.2416, 0.6394], ["O", 0.7637, 0.4101, 0.8014], ["Ba", 0.0323, 0.4957, 0.8064], ["Ba", 0.3368, 0.8143, 0.9352], ["Ba", 0.0474, 0.1029, 0.726], ["Ba", 0.4058, 0.163, 0.6518], ["O", 0.8982, 0.3455, 0.974], ["O", 0.7467, 0.156, 0.8978], ["O", 0.5723, 0.1961, 0.6076], ["O", 0.2374, 0.1941, 0.6096], ["O", 0.6769, 0.3212, 0.7395], ["O", 0.6494, 0.6759, 0.9011], ["Ba", 0.982, 0.5256, 0.6372], ["Ba", 0.5927, 0.6312, 0.9474], ["O", 0.1547, 0.722, 0.6034], ["O", 0.5014, 0.0301, 0.9659], ["Ba", 0.3618, 0.9921, 0.5799], ["O", 0.5019, 0.4716, 0.8611], ["O", 0.4186, 0.4189, 0.915], ["O", 0.4244, 0.1062, 0.9226], ["Ba", 0.4401, 0.5201, 0.6759], ["Ba", 0.742, 0.5122, 0.8387], ["Ba", 0.1959, 0.364, 0.9386], ["Ba", 0.6873, 0.8942, 0.5712], ["O", 0.9879, 0.0903, 0.9139], ["O", 0.631, 0.1351, 0.6569], ["O", 0.3436, 0.6172, 0.964], ["Ba", 0.4847, 0.6216, 0.8216], ["O", 0.8595, 0.133, 0.5493], ["Ba", 0.725, 0.3915, 0.6956], ["Ba", 0.895, 0.8615, 0.8854], ["Ba", 0.8233, 0.5538, 0.7598], ["O", 0.3173, 0.1541, 0.5513], ["O", 0.4558, 0.3043, 0.6885], ["O", 0.6285, 0.3341, 0.9631], ["O", 0.1669, 0.8095, 0.9651], ["Ti", 0.5545, 0.4904, 0.8923], ["Ba", 0.9735, 0.7756, 0.6848], ["O", 0.2194, 0.3774, 0.5509], ["O", 0.9749, 0.5566, 0.6812], ["O", 0.2378, 0.9096, 0.6602], ["Ba", 0.1262, 0.4986, 0.7049], ["O", 0.8882, 0.8908, 0.5948], ["Ba", 0.1324, 0.1947, 0.8034], ["Ba", 0.5713, 0.9028, 0.8709], ["O", 0.2401, 0.4591, 0.8111], ["O", 0.5323, 0.6695, 0.5394], ["Ba", 0.2196, 0.6195, 0.5678], ["O", 0.5824, 0.8907, 0.8271], ["Ba", 0.7437, 0.8202, 0.6373], ["Ba", 0.8828, 0.5116, 0.9362], ["Ti", 0.4698, 0.1666, 0.9526], ["O", 0.5647, 0.6514, 0.7759], ["Ba", 0.4338, 0.3669, 0.5757], ["O", 0.8324, 0.674, 0.9638], ["O", 0.0217, 0.6946, 0.8358], ["O", 0.0278, 0.7699, 0.9089], ["O", 0.765, 0.6232, 0.7161], ["Ba", 0.7739, 0.2792, 0.5707], ["Ba", 0.8439, 0.2385, 0.7537], ["Ba", 0.6278, 0.7349, 0.7286], ["O", 0.8111, 0.9822, 0.7435], ["Ba", 0.8089, 0.1101, 0.9415], ["O", 0.9332, 0.0076, 0.6628], ["Ba", 0.9247, 0.6952, 0.5714], ["Ba", 0.3137, 0.0504, 0.8794], ["O", 0.5752, 0.7894, 0.6752], ["Ba", 0.2865, 0.5129, 0.7627], ["O", 0.8543, 0.2393, 0.6171], ["O", 0.8957, 0.1834, 0.8009], ["O", 0.8781, 0.6888, 0.6416], ["O", 0.6957, 0.8764, 0.9646]]}, "definitions": "The barrier for holes is the channel's valence edge less the insulator's, and that for electrons is the insulator's conduction edge less the channel's. By our own rule, the glass's valence edge passes over one filled level for every 20 anions, which in oxides usually puts it 0.2 to 0.7 eV under the highest, and with nitrogen can put it further. Its conduction edge passes over up to as many empty levels that are spread over fewer than ten atoms.", "run_times": ["r²SCAN and HSE06 on the channel's crystal (4 atoms): 11 s on 16 vCPUs (Intel Xeon).", "melt, quench and vibrations of the glass with PET-MAD, 6 runs (90 atoms): 730 to 1,107 s each on 4 vCPUs (AMD EPYC, Intel Xeon).", "r²SCAN relaxation of the glass in the DFT code, 6 runs (90 atoms): 217 to 2,051 s each on 16 vCPUs (Intel Xeon).", "levels of the glass in the DFT code, once with HSE06 and twice with dielectric-dependent PBE0, 6 runs (90 atoms): 488 to 1,690 s each on 16 vCPUs (Intel Xeon).", "melt and quench of the insulator on the channel with PET-MAD, 10 runs (274 atoms): 467 to 1,248 s each on 16 vCPUs (AMD EPYC, Intel Xeon).", "r²SCAN relaxation of the stack in the DFT code, 10 runs (364 atoms): 700 to 2,162 s each on 16 vCPUs (Intel Xeon)."]}